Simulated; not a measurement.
{"fragment": "Al(CH3)3", "formula": "AlC3H9", "covered_by": "(Cp)*, 7 in the cell, or 3.8 a nm²", "abbreviations": {"Cp": "cyclopentadienyl, C5H5"}, "face": "θ-CuAl₂(001)", "about": "Part of a network of reactions for the thermal atomic layer deposition of CuAl2 on itself. The slab was cut from the crystal at rev-vdW-DF2's lattice (a = 6.044, c = 4.870 Å), and is 7.1 Å thick, with its lowest 55% of atoms held and Al outermost. In rev-vdW-DF2 it had the lowest surface energy of 29 endings of 9 low-index faces that aren't polar, each in its smallest cell, at chemical potentials midway between those of the film's equilibria with its two neighbouring solids. In rev-vdW-DF2's tests of this slab with Cl, CO and an adatom, a finer k-mesh than the energies' moved an energy of adsorption by up to 0.07 eV (5.8%), a wider cell (where the site was the same) by 0.02 eV (1.8%), and more held layers by 0.10 eV (8.0%), where the percentages are of those energies' mean size. The film is taken to be this form of the crystal, though it may grow in another, or be amorphous.", "method": "Plane-wave PAW DFT in our DFT code. rev-vdW-DF2 made the structures and vibrations, from starts that learned potentials proposed, and r²SCAN+rVV10, optB88-vdW and RPBE are single points on those structures. optB88-vdW is close kin to rev-vdW-DF2, so their agreement shows little. RPBE has no dispersion, so it binds large fragments too weakly, to the slab and to each other. A star marks what is adsorbed. Energies are electronic, with no zero-point energy unless they say so. PET-MAD ran with D3 dispersion. The slab is Al80Cu30, with its lowest 60 atoms held, in a cell of 1.83 nm² by 27.5 Å, with a dipole correction. Its k-mesh is 2×2 shifted for structures and 3×3 for energies, which are extrapolated from a Gaussian smearing of 0.2 eV. Each energy had a search for lower electronic states. rev-vdW-DF2's also tested for a magnet, and the other methods have spin only where it found one. In a bond or a structure the slab's atoms are marked (s) and the layer's (l), and z is from the slab's highest atom under the layer alone. Atoms count as bonded within 1.22 times the sum of their covalent radii plus 0.1 Å, and hollows of different stacking aren't told apart. Wavenumbers are with the slab held still, so by the reduced mass the stretch of a bond to one of its atoms is too low, by up to about half where that atom is much the lighter. The layer is held still too, so the stretch of a heavy atom's bond to one of its light atoms can be several times too low. The layer's copies are spectators, and whatever the equation names is added to them. Every structure has that same count, which stay whole on the slab but are arranged anew, and its energy is taken against the layer alone, as its own search arranged it, which needn't be the lowest way. What is added can squeeze the spectators into the rest of a small cell, which can cost more than on a wide face at this coverage. Only a metal atom that is added, bare or in a complex, may bond to spectators, and not if one of its ligands is their like. Any other bond to one counts as another species, and so as another step. Whether such a layer would form, or last at a process's temperature, isn't tested here.", "the_layer_alone_in_rev-vdW-DF2": {"copies_by_their_bonds": {"C to 1 Al (×3)": 3, "C to 1 Al (×2)": 2, "C to 1 Al": 2}, "it_rebuilds_the_face": "It moves atoms of the slab by up to about 0.9 Å."}, "known_errors": ["Against 9 binding energies of H, O and small molecules on Ru, Rh and Ir, derived from measurements, the mean absolute error was 0.33 eV (29% of the mean size) in rev-vdW-DF2, 0.49 (43%) in r²SCAN+rVV10, 0.33 (29%) in optB88-vdW and 0.29 (25%) in RPBE. In rev-vdW-DF2, all of them were too strong. RPBE's error is mostly that of NH₃ and two alkanes, which it binds too weakly or not at all. In rev-vdW-DF2, 7 differences between them of over 0.2 eV (0.61 on average) were 25% off, and 100% had the right sign. So rev-vdW-DF2 missed our pass mark (0.2 eV and 25%, with differences under 50% off and 85% right in sign). Trends between faces are barely tested. No measured case had a halogen, a precursor or a large ligand, or was on Mo or a compound.", "In all 26 whole reactions that were checked against tabulated enthalpies (of metal halides, carbonyls and RuO₄), all four methods put the way from the gaseous precursor to the film too far uphill, by a mean 1.6 to 1.9 eV a molecule (47% to 57% of the mean size). Their spread doesn't show this error, and how it's shared among the steps is unknown.", "That check is of clean faces. Among spectators only two values were checked, water's binding among O on Ru and CO's barrier to burning among O on Rh (with 0.44 of a layer, against the measured 0.5), and the mean absolute error was 0.18 eV (20% of the mean size) in rev-vdW-DF2, 0.33 (37%) in r²SCAN+rVV10, 0.18 (21%) in optB88-vdW and 0.27 (30%) in RPBE. These are too few for a pass.", "A lower arrangement may exist. A fragment that is no step's reactant has seldom had such a start.", "Of 161 random states and tops on covered faces, a search twice as long from another seed found one lower by over 0.1 eV for 29 (18%), by 1.12 eV at most, and only a higher one for 25. It found one for 1 of the 2 that had none.", "In 14 random cases with no spin in the narrower cells, VASP's r²SCAN+rVV10 gave the saddles' heights over their two ends within 0.008 eV of this program's on average (1.0% of their mean size), and 0.04 eV at worst."], "search": "The learned potential PET-MAD relaxed 112 starts, and then 192 changes to the lowest. The starts brought the free molecule down onto the layer or into a hole in it, or took its poses from the clean face, so a lower form may lie behind a barrier. Some were set aside, as a spectator rose out of contact with the slab (24 starts); two spectators came within bonding distance (8 starts); one of the slab's atoms left its site (5 starts); a spectator broke up (2 starts); it broke up (1 start). Another learned potential relaxed the lowest again. DFT relaxed 5 of the proposed structures.", "reaction": "Al(CH3)3(g) → Al(CH3)3*", "its_energy_eV": {"covered": {"rev-vdW-DF2": -0.83, "r²SCAN+rVV10": -0.93, "optB88-vdW": -0.98, "RPBE": 0.01, "range": "0.99 eV, 144% of their mean size (0.15 eV without RPBE)", "signs": "too near zero to tell"}, "clean": {"rev-vdW-DF2": -0.98, "r²SCAN+rVV10": -1.14, "optB88-vdW": -1.03, "RPBE": -0.21}}, "rise_from_the_clean_face_eV": {"rev-vdW-DF2": 0.15, "r²SCAN+rVV10": 0.2, "optB88-vdW": 0.05, "RPBE": 0.22, "range": "0.17 eV, 110% of their mean size (0.15 eV without RPBE)", "signs": "agree"}, "in_rev-vdW-DF2": {"bonded": "it lies clear of the slab; Al to a spectator's C", "bonded_on_the_clean_face": "Al to 2 Al; C to 1 Al", "bonds_to_the_slab_Å": "none, and the nearest contact is 4.82 Å", "own_bonds_Å": {"Al1–C2": 1.99, "Al1–C6": 1.99, "Al1–C10": 1.98}, "bader_charge_e": -0.01, "bader_charges_e": {"Al1": 2.26, "C2": -0.68, "C6": -0.68, "C10": -0.69}, "work_function_eV": {"the_layer_alone": 4.17, "with_it": 4.55}, "wavenumbers_cm-1": "43 52 54 103 110 133 135 153 159 169 173 196 503 556 569 574 619 626 687 710 714 1169 1171 1186 1398 1401 1403 1408 1412 1412 2908 2908 2915 2972 2973 2977 2979 2980 2996", "to_the_nearest_spectators_Å": ["Al1–C(l) 2.55", "H8–H(l) 2.31", "H9–H(l) 2.47", "H5–H(l) 2.48"], "structure_Å": "Al1 0.00 0.00 4.84; C2 -1.49 1.31 4.85; H3 -1.89 1.40 5.88; H4 -1.21 2.33 4.54; H5 -2.34 0.99 4.22; C6 -0.54 -1.91 5.00; H7 -1.19 -2.02 5.88; H8 0.31 -2.59 5.14; H9 -1.12 -2.27 4.13; C10 1.74 0.54 5.63; H11 1.74 0.40 6.72; H12 2.58 -0.06 5.24; H13 1.99 1.60 5.45; C(l) 0.65 0.81 2.51; H(l) 1.35 -3.43 3.26; H(l) -3.02 -3.74 4.72; H(l) -3.10 1.85 2.02"}, "notes": ["Some of the clean face's values are from a cell of another width.", "Al(CH3)3* is bound differently on the clean face (Al to 2 Al; C to 1 Al), so the two faces' values are of unlike states."], "notes_on_the_results": {"doubts": ["Al(CH3)3*, with the layer, moves an atom of the slab by about 0.88 Å, so it doesn't simply lie on the face as that was cut."]}, "run_times": ["a search for a fragment's layers with the learned potential PET-MAD (260 atoms): 10,960 s on 16 vCPUs (AMD EPYC).", "anneals by molecular dynamics, and relaxations with a learned potential, and not DFT (180 atoms): 95 s on one shared H100.", "relaxations with a learned potential, and not DFT, 2 runs (180 to 193 atoms): 2 s each on one shared H100.", "rev-vdW-DF2 relaxation of a slab in our DFT code, 10 runs (180 to 193 atoms): 252 to 1,024 s each on 16 vCPUs (AMD EPYC, Intel Xeon).", "rev-vdW-DF2 single point on a slab in our DFT code, with a search for lower electronic states, 6 runs (180 to 193 atoms): 41 to 605 s each on 16 vCPUs (AMD EPYC, Intel Xeon).", "a search for a fragment's poses with the learned potential PET-MAD (123 atoms): 1,104 s on 16 vCPUs (AMD EPYC).", "a search for a fragment's poses among spectators with the learned potential PET-MAD (193 atoms): 7,181 s on 16 vCPUs (Intel Xeon).", "r²SCAN+rVV10 single point on a slab in our DFT code, with a search for lower electronic states, 4 runs (180 to 193 atoms): 217 to 708 s each on 16 vCPUs (AMD EPYC, Intel Xeon).", "optB88-vdW single point on a slab in our DFT code, with a search for lower electronic states, 4 runs (180 to 193 atoms): 91 to 151 s each on 16 vCPUs (AMD EPYC).", "RPBE single point on a slab in our DFT code, with a search for lower electronic states, 4 runs (180 to 193 atoms): 97 to 148 s each on 16 vCPUs (AMD EPYC, Intel Xeon).", "rev-vdW-DF2 force constants of an adsorbate by finite differences in our DFT code, 3 runs (193 atoms): 852 to 1,405 s each on 16 vCPUs (AMD EPYC, Intel Xeon).", "rev-vdW-DF2 relaxation with a molecule's height held in our DFT code, with the learned potential PET-MAD choosing the steps (193 atoms): 398 s on 16 vCPUs (AMD EPYC)."]}